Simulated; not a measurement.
{"formula": "NbBO4", "space_group": "I4_1/amd", "property": "Bader charges", "method": {"name": "r²SCAN, with Bader's analysis of the density", "program": "our DFT code", "known_error": "In our tests on over 100 crystals, our DFT code's and VASP's mean charges of an element differed by 0.01 e in the median, and by about 0.3 e at most, in perchlorates, where our DFT code's match a calculation with all the electrons."}, "notes": ["A Bader charge is not an oxidation state: in a salt it's usually smaller, and in an alloy it also counts how the atoms share the space.", "Our own script averages the atoms' charges, and gives any maximum of the density on a bond between two like atoms of a non-metal or metalloid to those atoms.", "The remaining notes are on the crystal's structure and ground state.", "In a wide-gap oxide of Ti, V, Nb, Ta, Mo or W, the gap in r²SCAN is typically 0 to 15% below the measured edge of absorption, by our tests."], "values": {"mean_charges_e": {"Nb": 2.94, "B": 2.45, "O": -1.35}, "mean_basin_volumes_Å3": {"Nb": 8.3, "B": 1.1, "O": 10.9}}, "structure": {"origin_choice": 2, "cell": {"a": 6.238, "c": 5.474}, "sites": [["Nb", "4a", 0, 0.75, 0.125], ["B", "4b", 0, 0.25, 0.375], ["O", "16h", 0, 0.0719, 0.2]], "relaxed_in": "r²SCAN", "starting_structure": "a measured one from the Crystallography Open Database"}, "ground_state": {"method": "r²SCAN", "program": "our DFT code", "energy_above_hull_meV_per_atom": 0, "magnetic_order": "none"}, "run_times": {"this_property": ["Our DFT code, r²SCAN single point with Bader charges (12 atoms, 7×7×7 k-mesh): 6 s on 4 vCPUs (AMD EPYC)."]}}